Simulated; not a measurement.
{"formula": "AlSe", "space_group": "R3m", "property": "refractive index and optical absorption", "method": {"name": "r²SCAN+rVV10 by independent particles, moved to HSE06's gap, without excitons, local fields, phonons or spin–orbit coupling", "program": "dft", "known_error": "In our tests on 54 crystals with direct gaps over 1.2 eV, it missed the refractive index measured below the gap by 3% on average, while Abbe numbers were about a quarter too high, and absorption near the edge was often only half the measured."}, "notes": ["Local fields would lower the index and the absorption most for light polarised perpendicular to its layers. In our tests on four layered semiconductors, that index less the one within the layers was 0.2 to 0.6 too high, so a large birefringence may be half the real one, and a small one many times too small or of the wrong sign.", "The onsets share the error of HSE06's gap. In our tests on 150 semiconductors to which it gave 1 to 4 eV, HSE06 missed the measured gap by 0.3 eV on average, and was up to about 1 eV too narrow in ionic ones.", "Coordinates of k are in the reciprocal axes of the conventional cell.", "The remaining notes are on the crystal's structure and ground state.", "The gap in r²SCAN+rVV10 is typically 20 to 30% too narrow, by our tests."], "caution": "Some of these results are doubtful; see the notes after them.", "structure": {"cell": {"a": 3.747, "c": 24.663}, "sites": [["Al", "3a", 0, 0, 0], ["Al", "3a", 0, 0, 0.1045], ["Se", "3a", 0, 0, 0.2869], ["Se", "3a", 0, 0, 0.4843]], "relaxed_in": "r²SCAN+rVV10", "starting_structure": "a calculated one, made by putting other elements into a structure from the Materials Project or the Crystallography Open Database and relaxing it with the learned potential PET-OMat"}, "values": {"refractive_index_at_long_wavelengths": 2.5, "electronic_permittivity": 6.26, "refractive_index_at_589_nm": 2.69, "refractive_index_at_589_nm_by_polarisation": {"across c": 2.74, "along c": 2.58}, "birefringence_at_long_wavelengths": 0.127, "birefringence_at_589_nm": 0.157, "abbe_number": null, "onset_of_direct_absorption_at_1_per_μm_eV": 3.07, "onset_above_band_gap_eV": 1.21, "onset_of_direct_absorption_at_10_per_μm_eV": 3.33, "direct_absorption_at_589_nm_per_μm": 0, "efficiency_of_an_ideal_solar_cell_0.5_μm_thick_by_direct_absorption_percent": 2.4}, "ground_state": {"method": "r²SCAN+rVV10", "program": "dft", "energy_above_hull_meV_per_atom": 11, "magnetic_order": "none"}, "notes_on_the_results": {"notes": ["Every transition is moved up by 0.31 eV, which makes the least direct gap 2.94 eV, as in HSE06. The band gap in HSE06 is 1.86 eV, and without phonons nothing is absorbed between the two.", "The transition across r²SCAN+rVV10's least direct gap, at the zone-boundary point k = (0, 0, 1.5), is allowed: its Kane energy 2|p|²/m is 3.08 eV, as a mean over polarisations (0.00 across c and 9.2 along c).", "Some polarisation reaches 1 per μm at 2.97 eV, and at 3.08 eV all of them do, a spread of 0.11 eV. By axis, it is first reached at 3.08 eV across c and 2.97 eV along c.", "Up to 10 eV, the mean ε₂, smoothed by 0.1 eV, has peaks of 8.4 at 3.7 eV and 17 at 6.1 eV.", "The mean index rises by 0.1724 from 656 to 486 nm, for an Abbe number of 9.8, which doesn't count, since with phonons the crystal would absorb some of that light across its indirect gap.", "Sunlight (AM1.5G) offers 18.0 mA/cm² above the band gap of 1.86 eV, of which a film 500 nm thick on a mirror, with no reflection at its front, absorbs 1.7 by direct transitions. With only the radiative loss of a perfect absorber with that gap, a film's efficiency would be 2.4%. With so indirect a gap a real film also absorbs with a phonon's help, as silicon does, and could be far more efficient.", "The remaining notes are on the crystal's structure and ground state.", "Only estimates put some other structures of this formula higher, so one may still be lower. They rest on stored DFT results in the DFT code's r²SCAN, shifted by a fit to the scale of the DFT code's r²SCAN+rVV10. Only the shift depends on structures that a learned potential relaxed."]}, "run_times": {"this_property": ["HSE06 single point with band energies (4 atoms, 196 k-points, bands at 4 k-points): 14 s on 16 vCPUs (Intel Xeon).", "r²SCAN+rVV10 single point with independent-particle optics (4 atoms, 200 k-points, 38 bands, k·p interpolation between the k-points): 21 s on 4 vCPUs (AMD EPYC).", "r²SCAN+rVV10 single point with independent-particle optics (4 atoms, 200 k-points, 1 k-point for the optics, 9 empty bands): 12 s on 4 vCPUs (AMD EPYC).", "Together these used 5.9 vCPU-minutes."]}}